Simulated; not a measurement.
{"formula": "Sc12Co6Pt", "space_group": "Im-3", "property": "magnetic ground state among collinear orders", "method": {"name": "r²SCAN", "program": "dft", "known_error": "On metals of V to Ni other than oxides and halides in our tests, it told rightly whether a magnet has a net moment or is an antiferromagnet in 82 of 96, made strong magnets' net moments 14% too large on average, and gave moments to 13 of 22 that have no magnetic order. Its competing phases and elements may have used any of our builds. Put on one zero, their energies agreed within 0.13 meV per atom in nine of ten, but about one magnetic run in fifty ended in another state."}, "notes": ["The moments are spins alone, and a site's is that within a sphere whose radius is about 0.4 of its atom's shortest bond.", "The values with spin–orbit coupling rest on a further run, with no atom moved and the spins started along c. All the others leave it out.", "The polarisation is averaged over about 0.1 eV.", "Moments that are too large can reverse the polarisation's sign, as they do in iron.", "r²SCAN puts the magnetic metals Cr, Fe and Co too low in energy beside many of their compounds, so one that has been made can seem unstable, most of all where that element is among its competing phases.", "In our tests r²SCAN made most magnetic metals' net moments too large, a few by over half. A weak moment can be several times too large, and even a large one may not be real."], "caution": "Some of these results are doubtful; see the notes after them.", "structure": {"cell": {"a": 8.885}, "sites": [["Sc", "24g", 0, 0.1918, 0.2917], ["Co", "12e", 0.1208, 0, 0.5], ["Pt", "2a", 0, 0, 0]], "relaxed_in": "r²SCAN", "starting_structure": "a calculated one from the Alexandria database"}, "values": {"magnetic_order": "ferrimagnetic", "kind_of_order_is_decided_in_this_method": true, "net_moment_μB_per_formula_unit": 0.32, "magnetisation_T": 0.011, "site_moments_μB": {"Sc": 0.17, "Co": -0.83}, "spin_polarisation_at_fermi_level_percent": 37, "with_spin_orbit": {"sizes_of_spin_moments_μB": {"Sc": 0.16, "Co": 0.82}, "net_spin_moment_μB_per_formula_unit": 0.13}, "without_it_on_the_same_k_points": {"sizes_of_spin_moments_μB": {"Sc": 0.17, "Co": 0.82}, "net_spin_moment_μB_per_formula_unit": 0.44}, "list_of_orders": [{"order": "parallel spins on Co", "energy_meV_per_magnetic_atom": 0}, {"order": "spins opposed in 1/3 of the Co–Co pairs at 3.54 Å", "energy_meV_per_magnetic_atom": 20}, {"order": "spins opposed in all of the Co–Co pairs at 3.54 Å (0.5 μB on Co)", "energy_meV_per_magnetic_atom": 28}, {"order": "no moments", "energy_meV_per_magnetic_atom": 35}]}, "ground_state": {"method": "r²SCAN", "program": "dft", "energy_above_hull_meV_per_atom": 94}, "notes_on_the_results": {"notes": ["By their coarse meshes of k-points, the list's energies can be several meV off.", "The sites' moments are largely cancelled by an opposed spin that is spread over the other atoms and between them.", "This is the lowest state found from seven collinear starts. The list's distances and energies, per Co, are from rougher runs with fewer k-points, on the structure relaxed from parallel spins. With the two compared states relaxed and with the full k-points, the best other state whose large spins aren't parallel lies 15.7 meV per Co higher.", "It isn't a half-metal: the majority spin has a gap of 0.14 eV, but the Fermi level lies 0.27 eV below it."]}}